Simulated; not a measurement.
{"step": "Ni(CH2CHCH2)(Cp)* → Ni(CH2CHCH)(Cp)* + H*", "covered_by": "(Cp)*, 5 in the cell, or 3.0 a nm²", "abbreviations": {"Cp": "cyclopentadienyl, C5H5"}, "face": "NiAl(110)", "about": "Part of a network of reactions for the thermal atomic layer deposition of NiAl on itself. The slab was cut from the crystal at rev-vdW-DF2's lattice (a = 2.881 Å), and is 6.2 Å thick, with its lowest 50% of atoms held and Al and Ni outermost. In rev-vdW-DF2 it had the lowest surface energy of 8 endings of 5 low-index faces that aren't polar, each in its smallest cell, at chemical potentials midway between those of the film's equilibria with its two neighbouring solids. In rev-vdW-DF2's tests of this slab with Cl, CO and an adatom, a finer k-mesh than the energies' moved an energy of adsorption by up to 0.02 eV (1.2%), a wider cell (where the site was the same) by 0.01 eV (1.1%), and more held layers by 0.04 eV (2.9%), where the percentages are of those energies' mean size.", "method": "Plane-wave PAW DFT in our DFT code. rev-vdW-DF2 made the structures and vibrations, from starts that learned potentials proposed, and r²SCAN+rVV10, optB88-vdW and RPBE are single points on those structures. optB88-vdW is close kin to rev-vdW-DF2, so their agreement shows little. RPBE has no dispersion, so it binds large fragments too weakly, to the slab and to each other. A star marks what is adsorbed. Energies are electronic, with no zero-point energy unless they say so. PET-MAD ran with D3 dispersion. The slab is Al56Ni56, with its lowest 56 atoms held, in a cell of 1.64 nm² by 27.5 Å, with a dipole correction. Its k-mesh is 2×2 shifted for structures and 3×3 for energies, which are extrapolated from a Gaussian smearing of 0.2 eV. Each energy had a search for lower electronic states. rev-vdW-DF2's also tested for a magnet, and the other methods have spin only where it found one. In a bond or a structure the slab's atoms are marked (s) and the layer's (l), and z is from the slab's highest atom under the layer alone. Atoms count as bonded within 1.22 times the sum of their covalent radii plus 0.1 Å, and hollows of different stacking aren't told apart. Wavenumbers are with the slab held still, so by the reduced mass the stretch of a bond to one of its atoms is too low, by up to about half where that atom is much the lighter. The layer is held still too, so the stretch of a heavy atom's bond to one of its light atoms can be several times too low. The layer's copies are spectators, and whatever the equation names is added to them. Every structure has that same count, which stay whole on the slab but are arranged anew, and its energy is taken against the layer alone, as its own search arranged it, which needn't be the lowest way. What is added can squeeze the spectators into the rest of a small cell, which can cost more than on a wide face at this coverage. Only a metal atom that is added, bare or in a complex, may bond to spectators, and not if one of its ligands is their like. Any other bond to one counts as another species, and so as another step. Whether such a layer would form, or last at a process's temperature, isn't tested here. Each reactant and product is at its lowest found, in a cell of its own with the whole layer. But Ni(CH2CHCH2)(Cp)* was sought by landing the free molecule, so a lower form may lie behind a barrier. A path may pass through such a form, and the values still count from the given one.", "the_layer_alone_in_rev-vdW-DF2": {"copies_by_their_bonds": {"C to 1 Al; C to 1 Al and 1 Ni (×2); C to 1 Ni (×2)": 1, "C to 1 Al; C to 1 Al and 1 Ni; C to 1 Ni (×3)": 1, "C to 1 Ni": 1, "C to 1 Al (×2); C to 1 Ni": 1, "C to 1 Al; C to 1 Ni": 1}}, "search": "The learned potential PET-MAD began 18 scans and 40 guesses with the bonds half made, tried tops in 64 further arrangements of the spectators, and refined the lowest. DFT tried 2 of its lowest paths, and a lower one may exist. Moves between sites, of the spectators too, are taken to be faster than the step.", "known_errors": ["Against 15 barriers of small molecules on Ru, Rh, Ir and NiAl, derived from measurements (three are those of functionals that match molecular beams, one of them RPBE), the mean absolute error was 0.41 eV (46% of the mean size) in rev-vdW-DF2, 0.50 (55%) in r²SCAN+rVV10, 0.35 (39%) in optB88-vdW and 0.16 (18%) in RPBE. On average rev-vdW-DF2 put the 7 from the gas 0.56 eV (77%) too low, the 5 splittings on the surface 0.29 eV (31%) too low and the 3 recombinations 0.28 eV (22%) too high. In rev-vdW-DF2, 29 differences between them of over 0.2 eV (0.87 on average) were 58% off, and 86% had the right sign. So rev-vdW-DF2 missed our pass mark (0.2 eV and 25%, with differences under 50% off and 85% right in sign). RPBE met it. Trends between faces are barely tested. No measured case had a halogen, a precursor or a large ligand, or was on Mo or a silicide.", "In all 26 whole reactions that were checked against tabulated enthalpies (of metal halides, carbonyls and RuO₄), all four methods put the way from the gaseous precursor to the film too far uphill, by a mean 1.6 to 1.9 eV a molecule (47% to 57% of the mean size). Their spread doesn't show this error, and how it's shared among the steps is unknown.", "That check is of clean faces. Among spectators only two values were checked, water's binding among O on Ru and CO's barrier to burning among O on Rh (with 0.44 of a layer, against the measured 0.5), and the mean absolute error was 0.18 eV (20% of the mean size) in rev-vdW-DF2, 0.33 (37%) in r²SCAN+rVV10, 0.18 (21%) in optB88-vdW and 0.27 (30%) in RPBE. These are too few for a pass.", "A lower arrangement may exist. A fragment that is no step's reactant has seldom had such a start.", "Of 161 random states and tops on covered faces, a search twice as long from another seed found one lower by over 0.1 eV for 29 (18%), by 1.12 eV at most, and only a higher one for 25. It found one for 1 of the 2 that had none.", "In 14 random cases with no spin in the narrower cells, VASP's r²SCAN+rVV10 gave the saddles' heights over their two ends within 0.008 eV of this program's on average (1.0% of their mean size), and 0.04 eV at worst."], "outcome": "The top is a saddle that was converged on DFT's forces, with a negative curvature along its mode. DFT relaxations from its two sides gave the structures before and after it. Those could stop at 0.05 eV/Å, so either may be a shelf and no true minimum.", "top_above_the_reactants_eV": {"covered": {"rev-vdW-DF2": 1.68, "r²SCAN+rVV10": 1.68, "optB88-vdW": 1.66, "RPBE": 2.49, "range": "0.83 eV, 44% of their mean size (0.02 eV without RPBE)"}, "clean": {"rev-vdW-DF2": 0.97, "r²SCAN+rVV10": 0.89, "optB88-vdW": 1.06, "RPBE": 1.39}}, "top_above_the_free_molecule_eV": {"covered": {"rev-vdW-DF2": 1.14, "r²SCAN+rVV10": 1.07, "optB88-vdW": 0.94, "RPBE": 2.86, "range": "1.92 eV, 128% of their mean size (0.20 eV without RPBE)", "signs": "agree"}, "clean": {"rev-vdW-DF2": 0.36, "r²SCAN+rVV10": 0.23, "optB88-vdW": 0.37, "RPBE": 1.57}}, "rise_of_the_top_from_the_clean_face_eV": {"rev-vdW-DF2": 0.78, "r²SCAN+rVV10": 0.84, "optB88-vdW": 0.57, "RPBE": 1.29, "range": "0.72 eV, 83% of their mean size (0.27 eV without RPBE)", "signs": "agree"}, "rates": {"about": "By transition-state theory, at kT/h over the highest in free energy of the top and the two sides, with no tunnelling, diffusion or count of equivalent paths. Where two fragments meet, a constant is per site, and is to be multiplied by both coverages. The adsorbate's atoms vibrate harmonically on a rigid slab, with imaginary modes and those under 50 cm⁻¹ raised to that, which understates the entropy of what is loosely bound. They leave out the layer's own vibrations and the entropy of its arrangements. The products apart have no energy here, so no rise to them is counted.", "°C": [200, 300, 400], "forward": {"rev-vdW-DF2_zero_point_change_to_the_top_eV": -0.2, "rev-vdW-DF2_prefactor_over_the_top_at_300_°C_per_s": "8.2e+11", "log10_rate_constant_per_s": {"rev-vdW-DF2": [-4.0, -1.2, 0.8], "r²SCAN+rVV10": [-3.9, -1.1, 0.9], "optB88-vdW": [-3.7, -0.9, 1.0], "RPBE": [-12.5, -8.2, -5.2], "range": [8.8, 7.3, 6.2], "range_without_RPBE": [0.3, 0.3, 0.2]}}, "from_the_gas": {"about": "Of an ideal gas that is trapped at every collision, and then either leaves or takes this step, on 15 sites a nm². It assumes a free way to where the path begins, which may be a ready hole in the layer, so the real chance may be orders of magnitude lower.", "collisions_per_site_and_s_at_10_Pa": [6300.0, 5700.0, 5300.0], "log10_chance_per_collision_if_the_way_in_is_free": {"rev-vdW-DF2": [-16.1, -14.1, -12.6], "r²SCAN+rVV10": [-15.3, -13.5, -12.1], "optB88-vdW": [-14.0, -12.3, -11.1], "RPBE": [-34.5, -29.2, -25.5], "range": [20.5, 16.9, 14.4], "range_without_RPBE": [2.1, 1.8, 1.5]}}}, "in_rev-vdW-DF2": {"apart": {"Ni(CH2CHCH2)(Cp)*": "it lies clear of the slab"}, "along_the_path": {"before": {"eV_against_the_top_on_the_structures_mesh": -1.28, "parting_C7–H8_Å": 1.1, "bonded": "it lies clear of the slab"}, "top": {"eV_against_the_top_on_the_structures_mesh": 0.0, "parting_C7–H8_Å": 1.65, "bonded": "C to 1 Ni; H to 1 Ni"}, "after": {"eV_against_the_top_on_the_structures_mesh": -0.67, "parting_C7–H8_Å": 2.73, "bonded": "C to 1 Ni; H to 1 Al and 2 Ni"}}, "at_the_top": {"bonds_to_the_slab_Å": {"C7–Ni(s)": [1.99], "H8–Ni(s)": [1.59]}, "own_bonds_Å": {"Ni1–C2": 2.0, "Ni1–C5": 1.94, "C2–C5": 1.42, "Ni1–C7": 2.09, "C5–C7": 1.43, "Ni1–C10": 2.08, "Ni1–C12": 2.08, "C10–C12": 1.43, "Ni1–C14": 2.1, "C12–C14": 1.44, "Ni1–C16": 2.2, "C14–C16": 1.43, "Ni1–C18": 2.17, "C10–C18": 1.44, "C16–C18": 1.41}, "bader_charge_e": -0.26, "bader_charges_e": {"Ni1": 0.56, "C2": -0.16, "C5": -0.1, "C7": -0.32, "C10": -0.13, "C12": -0.12, "C14": -0.11, "C16": -0.09, "C18": -0.1}, "work_function_eV": {"the_layer_alone": 3.87, "with_it": 3.8}, "wavenumbers_cm-1": "761i 53 58 69 92 96 119 145 195 242 298 307 335 360 450 487 503 571 583 595 751 769 797 801 816 821 829 877 890 909 917 972 982 1006 1035 1042 1068 1109 1174 1203 1241 1244 1322 1334 1366 1394 1421 1438 2900 3007 3048 3080 3100 3113 3129 3134 3151", "to_the_nearest_spectators_Å": ["H9–H(l) 1.85", "H4–H(l) 2.05", "H11–H(l) 2.10"], "structure_Å": "Ni1 0.00 0.00 3.22; C2 -1.93 0.37 2.89; H3 -2.63 0.22 3.72; H4 -2.19 -0.13 1.95; C5 -1.13 1.54 2.85; H6 -1.19 2.29 3.65; C7 -0.07 1.62 1.89; H8 0.22 0.08 1.37; H9 0.71 2.32 2.21; C10 1.87 -0.88 3.44; H11 2.65 -0.81 2.68; C12 0.86 -1.88 3.49; H13 0.74 -2.70 2.78; C14 0.02 -1.56 4.61; H15 -0.87 -2.11 4.90; C16 0.57 -0.43 5.30; H17 0.15 0.04 6.18; C18 1.69 0.01 4.57; H19 2.32 0.87 4.80; Ni(s) 0.19 0.95 0.04; H(l) 1.79 3.81 2.10; H(l) -1.80 -2.12 2.22; H(l) 3.88 -2.49 2.96"}}, "notes": ["Some of the clean face's values are from a cell of another width.", "In RPBE the reactant lies above the free molecule at this structure, so barriers and rates from that state mean little there."], "run_times": ["a search for a fragment's layers with the learned potential PET-MAD (212 atoms): 7,617 s on 16 vCPUs (AMD EPYC).", "anneals by molecular dynamics, and relaxations with a learned potential, and not DFT (162 atoms): 103 s on one shared H100.", "relaxations with a learned potential, and not DFT (162 atoms): 2 s on one shared H100.", "rev-vdW-DF2 relaxation of a slab in our DFT code, 4 runs (162 atoms): 268 to 439 s each on 16 vCPUs (AMD EPYC).", "rev-vdW-DF2 single point on a slab in our DFT code, with a search for lower electronic states, 3 runs (162 atoms): 44 to 792 s each on 16 vCPUs (AMD EPYC).", "a search for a fragment's poses with the learned potential PET-MAD (131 atoms): 911 s on 16 vCPUs (Intel Xeon).", "a search for a step's saddles with the learned potential PET-MAD, 2 runs (131 to 181 atoms): 3,060 to 3,895 s each on 16 vCPUs (AMD EPYC, Intel Xeon).", "a search for a fragment's poses among spectators with the learned potential PET-MAD (181 atoms): 1,171 s on 16 vCPUs (AMD EPYC).", "rev-vdW-DF2 search for a saddle and its ends in our DFT code, with the learned potential PET-MAD choosing the steps (181 atoms): 5,683 s on 16 vCPUs (Intel Xeon).", "r²SCAN+rVV10 single point on a slab in our DFT code, with a search for lower electronic states, 2 runs (162 to 181 atoms): 348 to 397 s each on 16 vCPUs (AMD EPYC).", "optB88-vdW single point on a slab in our DFT code, with a search for lower electronic states, 2 runs (162 to 181 atoms): 120 to 157 s each on 16 vCPUs (AMD EPYC, Intel Xeon).", "RPBE single point on a slab in our DFT code, with a search for lower electronic states, 2 runs (162 to 181 atoms): 85 to 175 s each on 16 vCPUs (AMD EPYC, Intel Xeon).", "rev-vdW-DF2 single point on a slab in our DFT code, with a search for lower electronic states (181 atoms): 234 s on 32 vCPUs (AMD EPYC).", "rev-vdW-DF2 force constants of an adsorbate by finite differences in our DFT code, 4 runs (181 atoms): 1,451 to 8,368 s each on 16 vCPUs (AMD EPYC, Intel Xeon)."]}